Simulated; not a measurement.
{"formula": "InAlN2", "space_group": "Pna2_1", "property": "point defect", "of": {"defect": "interstitial Al"}, "method": {"name": "HSE06 supercell at one k-point, with the atoms held where r²SCAN left them after a search in PBEsol, and corrected for its size", "program": "VASP 6.6.1, with our DFT code for the band gap and the permittivities, and pydefect 0.10.1 for the correction", "known_error": "This sort of defect wasn't checked systematically, but donors' levels deeper than 0.1 eV were 0.3 eV from measured ones on average, and anion vacancies' 0.5 eV."}, "notes": ["Charges from +3 to +1 were calculated, in a supercell of 64 atoms whose images lie 10.3 Å apart. There, at one mean-value k-point, away from Γ, VASP relaxed ten defect structures with PBEsol, and then, with r²SCAN, the best at each charge that the defect held. A relaxation stops, often at its first step in the second functional, once it is predicted to gain under 4 meV more in the first or 8 meV in the second, and that gain is counted. One that runs out of steps may have up to 50 meV left. The size correction (after Kumagai and Oba) uses a static permittivity of 9.7 to 11.2 by axis.", "Each charge's spin was chosen in PBEsol, at a k-point that splits degenerate levels, so a higher one may be the true one. Only its likeliest places were calculated, so a lower one may have been missed. Only the nearest neighbours are listed, so longer bonds may be left out.", "The remaining notes are on the crystal's structure and ground state.", "The gap in r²SCAN is typically 20 to 30% too narrow, by our tests."], "caution": "Some of these results are doubtful; see the notes after them.", "structure": {"cell": {"a": 5.714, "b": 6.646, "c": 5.359}, "sites": [["In", "4a", 0.0908, 0.1235, 0], ["Al", "4a", 0.0761, 0.6256, 0.0028], ["N", "4a", 0.0596, 0.6032, 0.3545], ["N", "4a", 0.1042, 0.147, 0.4061]], "relaxed_in": "r²SCAN", "starting_structure": "a calculated one from the Materials Project"}, "values": {"host_band_gap_eV": 2.78, "stable_charges": [3, 2, 1, 0], "further_charges_may_be_stable": true, "transition_levels": [{"charges": "+3/+2", "above_valence_band_eV": 2.38, "below_conduction_band_eV": 0.4}, {"charges": "+2/+1", "above_valence_band_eV": 2.57, "below_conduction_band_eV": 0.21}, {"charges": "+1/0", "above_valence_band_eV": 2.75, "below_conduction_band_eV": 0.03, "kind": "shallow donor"}]}, "ground_state": {"method": "r²SCAN", "program": "our DFT code", "energy_above_hull_meV_per_atom": 14, "magnetic_order": "none"}, "notes_on_the_results": {"notes": ["VASP then ran HSE06 on three of the defect's structures and on the perfect cell, with the atoms held. Those are the states that were stable in r²SCAN or might become so, and the hybrid hasn't tested any other charge. The valence-band top is the perfect cell's highest level, moved by r²SCAN's step from its k-point to the true top, and the gap of 2.8 eV is HSE06's by our DFT code.", "As the Fermi level rises through the gap, the defect's charge goes from +3 to +2, then +1, then 0. (+3/+2) lies 2.38 eV above the valence-band top and 0.40 eV below the conduction-band bottom. (+2/+1) lies 2.57 eV above the valence-band top and 0.21 eV below the conduction-band bottom. (+1/0) is shallow: no supercell had that charge, and a hydrogen-like model with a calculated band mass of 0.23 free-electron masses binds it by roughly 0.03 eV. No negative state was found to be stable in the gap.", "Counting from the valence-band top, the study from r²SCAN's energies, in the same gap, has (+3/+2) at 2.34 eV; (+2/+1) at 2.63 eV; (+1/0) shallow, about 0.03 eV from the conduction-band bottom by a hydrogen-like model.", "At a charge of +3, it has 4 N at 1.92 to 2.32 Å. At a charge of +2, with one unpaired electron and 73% of the atoms' spin on one Al and five N, it has 3 N at 1.86 to 1.89 Å. At a charge of +1, it has 3 N at 1.89 Å.", "No run was made at a charge of 0, so a deeper state there isn't ruled out. No run was made at a negative charge, since the search stops where PBEsol shows no level of the defect's own for more electrons, so such a state isn't ruled out.", "A shallow level's depth isn't the hybrid's own, since the model takes its mass and permittivity from the study in r²SCAN. The charge +2 is stable by only 0.09 eV, which is within this method's error, so it may not be stable at all. HSE06 often makes so wide a gap too narrow, by a few tenths of an eV or, in the widest, by over 2 eV, so levels may lie further from one edge or both than is given, and one just inside the true gap may be missed."]}, "run_times": {"this_property": ["Our DFT code, r²SCAN single point (16 atoms, 48 k-points): 12 s on 4 vCPUs (Intel Xeon 6975P-C).", "Our DFT code, HSE06 single point with band energies (16 atoms, 54 k-points, bands at 2 k-points): 54 s on 16 vCPUs (AMD EPYC).", "Our DFT code, r²SCAN single point with band energies (16 atoms, 108 k-points, bands at 4 k-points): 10 s on 4 vCPUs (AMD EPYC 9R45).", "Our DFT code, r²SCAN DFPT Γ-point phonons, permittivity and Born charges with their ground state (16 atoms, 72 k-points, further k-points of its own for the field's response): 5 s on one H100 GPU.", "pydefect, finite-size charge corrections, 16 runs: 2 to 3 s each on 4 vCPUs, summing to 36 s.", "Its runs, timed or not, include those on the perfect crystal, and the semilocal search for the defect's structures."]}}